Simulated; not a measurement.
{"formula": "Ti2Co3Si", "space_group": "P6_3/mmc", "property": "phonon-limited electrical resistivity", "method": {"name": "An attempt at harmonic phonons and their coupling to the electrons by linear response in r²SCAN, without spin–orbit coupling, and then at the Boltzmann equation, whose result our own script scales to the converged plasma energy", "program": "dft", "known_error": "In our tests it gave 0.35 to 1.6 times the measured resistivities of 37 compounds, and typically 0.85 times."}, "notes": ["The DFT code relaxed the crystal again in r²SCAN, where its volume is the same. Linear response gave its harmonic phonons and their coupling to the electrons, on a mesh that stands for a supercell 14 Å wide. The electrons' smearing of 0.4 eV, with which the phonons were calculated, can hide a weak charge-density wave. For the sums over the Fermi surface, the phonons and their coupling were interpolated onto a much denser mesh.", "Spin fluctuations are left out, and if they are strong here they would add to the resistivity.", "The remaining notes are on the crystal's structure and ground state.", "r²SCAN puts the magnetic metals Cr, Fe and Co too low in energy beside many of their compounds, so one that has been made can seem unstable, most of all where that element is among its competing phases."], "caution": "Some of these results are doubtful; see the notes after them.", "structure": {"cell": {"a": 4.785, "c": 7.295}, "sites": [["Ti", "4f", "1/3", "2/3", 0.061], ["Co", "6h", 0.8291, 0.6582, 0.25], ["Si", "2a", 0, 0, 0]], "relaxed_in": "r²SCAN", "starting_structure": "a calculated one from the Open Quantum Materials Database"}, "values": {"resistivity_300K_microohm_cm": null}, "ground_state": {"method": "r²SCAN", "program": "dft", "energy_above_hull_meV_per_atom": 94, "magnetic_order": "ferromagnetic", "kind_of_order_is_decided_in_this_method": false}, "notes_on_the_results": {"notes": ["No value is given. The ground state has moments, which a run in PBEsol didn't keep, and this calculation is of the crystal without them.", "The run's numbers follow all the same. They may be far off.", "By the Boltzmann equation, phonons give a perfect crystal 79.7 μΩ cm at 300 K, as the inverse of its mean conductivity. It is 104 in the plane of a and b, and 54.1 along c.", "Carriers, in r²SCAN: a plasma energy of 3.27 eV, 1.00 states per eV per atom at the Fermi level, and a root mean square speed of 0.22 × 10⁶ m/s. The plasma energy is a root mean square over directions. It is 2.80 in the plane of a and b, and 4.04 along c. The density of states is averaged over much less than 0.1 eV, and a mean over that range differs from it.", "Scattering: λ = 0.80, and λ_tr = 0.79 with each collision counted by how much it turns the current. Half of λ_tr comes from phonons under 18.8 meV. The lifetime, by Drude's formula, is 5.75 fs.", "In μΩ cm, the resistivity is 1207 λ_tr over the square of the plasma energy in eV, times 0.94 for how fully 300 K excites the phonons, and times 0.94 for the rest: the current favours the states that scatter least, and the bands change within kT of the Fermi level. With only the temperature and the phonons' excitation changed, as in Ziman's formula, it rises by 0.372% per K at 300 K, and falls to 11.2 μΩ cm at 77 K, where that formula errs high. Half of the resistivity at 77 K comes from phonons under 14.9 meV.", "The mean free path, weighted by the current, is 1.60 nm. That is so short that a real crystal's resistivity would begin to saturate, below this value. A square wire 8 nm wide along c, the best of three directions at right angles, would have 60.6 μΩ cm, if its walls scatter every electron diffusely. Wires in other directions may differ: in our two tests on cubic metals, they gave up to 7% more in NiAl, and about twice as much in ReO₃.", "By Drude's formula, the resistivity is scaled from the plasma energy on the Fermi surface's mesh to the converged one. The mean free path isn't scaled, and its change with the mesh isn't given. With an eighth of the points on the mesh for the Fermi surface, the resistivity comes out within 1%, and the wire's differs by under 1%. The full mesh's density of states is within 3% of the converged one. The phonons' own mesh wasn't refined. At q = (0.5, 0, 0) and q = (0.5, 0, 0.5) in the reciprocal axes of the cell that is given, where a distortion would double the primitive cell, the phonons are merely interpolated, so an instability there could be missed.", "The remaining notes are on the crystal's structure and ground state.", "The magnetic order is undecided, since the lowest states are too close to rank with confidence. DFT often gives a metal weak moments that the real one lacks, so this one's may not be real."]}, "run_times": {"this_property": ["r²SCAN single point, 2 runs (12 atoms): 4 s (100 k-points) and 9 s (847 k-points) on 4 vCPUs (AMD EPYC).", "r²SCAN relaxation (12 atoms, 320 k-points, 3 steps): 8 s on 16 vCPUs (AMD EPYC).", "r²SCAN DFPT electron–phonon coupling with its ground state, Boltzmann resistivity and Eliashberg equations (12 atoms, 144 k-points, 18-point q-mesh, 3,888-point fine k- and q-mesh): 13 min on 60 vCPUs (Intel Xeon).", "Together these used 13 vCPU-hours."]}}